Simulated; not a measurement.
{"formula": "Nb4O5", "space_group": "P4_2/nmc", "property": "vacancy", "of": {"defect": "O vacancy", "site": ["O", "2a", 0.75, 0.25, 0.75], "charge": 0}, "method": {"name": "r²SCAN supercell, relaxed in a fixed cell", "program": "dft", "known_error": "In 25 pure metals the vacancy's energy was 0.3 eV from the measured one on average and up to 1.1 eV off, and O's in twelve oxides 0.8 eV and up to 1.9; no alloy or metallic compound was checked, and of magnetic compounds only two oxides, whose O vacancies were 0.3 and 0.9 eV too high."}, "notes": ["It is in an antiferromagnetic supercell of 108 atoms that repeats every 10.6 Å.", "In the compound the chemical potential of O is at most its element's, and wherever it is lower, the vacancy costs less by as much.", "Only the neutral defect was calculated, though in a crystal with a gap a charged one may cost less.", "An element's sites are numbered in the order in which the structure lists them.", "The remaining notes are on the crystal's structure and ground state.", "r²SCAN can choose the wrong magnetic order, or give one to a crystal that really has none."], "caution": "The crystal's structure or ground state is in some doubt; see the notes after the results.", "values": {"formation_energy_with_its_atom_put_in_its_element_eV": 4.52, "the_same_with_no_atom_moved_eV": 4.61, "element_as": "O₂ molecules", "change_of_net_moment_muB": 0.0}, "structure": {"origin_choice": 2, "cell": {"a": 6.657, "c": 4.818}, "sites": [["Nb", "8g", 0.25, 0.046, 0.0456], ["O", "2a", 0.75, 0.25, 0.75], ["O", "8f", 0.5365, 0.4635, 0.25]], "relaxed_in": "r²SCAN", "starting_structure": "a measured one from the Crystallography Open Database"}, "ground_state": {"method": "r²SCAN", "program": "dft", "energy_above_hull_meV_per_atom": 14, "magnetic_order": "antiferromagnetic"}, "notes_on_the_results": {"notes": ["Of the sites that DFT relaxed, the cheapest is O1.", "Relaxing moves the nearest atoms: 4 Nb by 0.01 Å outwards on average.", "The crystal's gap in r²SCAN is 0.30 eV, and the vacancy leaves no level deep in it, and no free electrons or holes. Its filled levels lie in the valence band or near it, so any electrons that it frees lie that low, which doesn't rule out a deep donor.", "A learned potential (PET-OMat) gave DFT its first guesses, and found no other low minimum by pushing the atoms around this vacancy. Also relaxed: O2, 0.89 eV higher (its largest move is Nb's 0.08 Å); another O2, 0.90 eV higher (its largest move is Nb's 0.08 Å).", "The remaining notes are on the crystal's structure and ground state.", "In r²SCAN, a gap as narrow as this crystal's is often half the real one, or less."]}, "run_times": {"this_property": ["The learned potential PET-OMat, relaxations of a supercell with a vacancy (107 atoms, 3 defect positions): 49 s on 16 vCPUs (Intel Xeon).", "r²SCAN relaxation in a fixed cell, 4 runs (12 k-points, spin-polarised): from 15 min (107 atoms, 5 steps) to 21 min (107 atoms, 6 steps) on 16 vCPUs (AMD EPYC), summing to 73 min.", "r²SCAN single point, 8 runs (spin-polarised): from 24 s (36 atoms, 36 k-points) to 52 min (107 atoms, 45 k-points) on 16 vCPUs (AMD EPYC), summing to 1.7 h.", "Together these used 48 vCPU-hours.", "Its runs, timed or not, include those on the perfect crystal, but not any shared ones behind its element's energy."]}}